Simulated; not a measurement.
{"formula": "Ag3AmF8", "space_group": "C2/m", "property": "orbital make-up of the electronic states", "method": {"name": "r²SCAN, with Löwdin's projections of the states", "program": "our DFT code", "known_error": "In our tests on 61 crystals, our DFT code and VASP agreed within 0.05 eV on a centre and 1 point on a share nine times in ten, but another choice of orbitals often changes a share by 10 to 60% of itself, and typically moves a centre by 0.1 eV, or by 0.3 for an early metal's d and 0.7 for a metal's p."}, "notes": ["Our DFT code projects the states on free atoms' orbitals, made orthogonal by Löwdin's method, and our own script averages over energy, so counts and shares are approximate.", "A shell's centre is the mean energy of the middle 80% of its filled states, over all its element's atoms, and its marks are the means around their 10% and 90% points. Its count includes its share of the bonds, so a formally empty shell has one too.", "What a shell has below the lowest energy that is counted, as in the 2s bands of N, O and F, is left out, so its count can be short.", "Energies are from the valence-band top, and states are counted down to −12 eV. A shell may have gaps between its marks, so its centre is a mean and needn't be a level. Weight in a distant band can pull a mark far out, and the centre too.", "In reality the 5f states of Am are much changed by spin–orbit coupling and by correlation, which are left out, so their figures are only a rough guide.", "The shares of the highest filled and the lowest empty state are means over any states that are degenerate with them. Those within 0.3 eV can differ, since a flatter band nearby can outweigh that state.", "The rest of the states lies in shells that aren't named, such as most elements' outer s, or in no orbital, as between the atoms. Most metals' empty p shells aren't projected on, so their neighbours' counts and shares take in part of that weight.", "The d shell of Am is wide enough to take in part of the neighbours' states, so its weight in the filled states can be too high.", "The remaining notes are on the crystal's structure and ground state.", "Nearly all the compounds of Am from which the hull is built are copies of like elements' compounds, so a missing competing phase is likelier than usual.", "A partly filled 5f shell has several states in r²SCAN, and a calculation can end in one that is up to 0.1 eV per atom above the lowest, with another gap and another ranking of the magnetic orders. An order of the 5f electrons can distort a crystal far more here than it really does: in our tests it strained a cubic one by 3.5%. In our tests against measurement, r²SCAN bound trivalent americium too weakly, by about 0.8 eV for each Am atom, and tetravalent by 0.4. So it can make americium divalent where it really isn't.", "The ground state's moments on americium are the spins alone, without the orbital moments that spin–orbit coupling brings. In trivalent americium, the usual kind, the orbital moment cancels the spin, so americium may really have no moment.", "r²SCAN puts the filled 5f levels of americium too high and the empty ones too low, so the real gap may be much wider than r²SCAN's, as it was by 1.5 to 2 eV in our tests of three dioxides.", "r²SCAN can choose the wrong magnetic order, or give one to a crystal that really has none."], "caution": "The crystal's structure or ground state is in some doubt; see the notes after the results.", "values": {"filled_shells": {"Ag 4d": {"electrons_per_atom": 9.7, "centre_eV": -1.53, "lower_mark_eV": -4.2, "upper_mark_eV": -0.5}, "Am 6d": {"electrons_per_atom": 1.0, "centre_eV": -5.04, "lower_mark_eV": -5.7, "upper_mark_eV": -2.8}, "Am 5f": {"electrons_per_atom": 5.8, "centre_eV": -1.74, "lower_mark_eV": -4.2, "upper_mark_eV": -0.9}, "F 2p": {"electrons_per_atom": 5.6, "centre_eV": -4.13, "lower_mark_eV": -5.4, "upper_mark_eV": -2.2}}, "shares_within_0.3_eV_of_the_valence_band_top_percent": {"Ag 4d": 73, "F 2p": 21, "Am 5f": 4, "the rest": 1}, "shares_within_0.3_eV_of_the_conduction_band_bottom_percent": {"Am 5f": 40, "Ag 4d": 34, "F 2p": 24, "the rest": 2}, "shares_of_the_highest_filled_state_percent": {"Ag 4d": 74, "F 2p": 22, "Am 5f": 3, "the rest": 1}, "shares_of_the_lowest_empty_state_percent": {"Ag 4d": 64, "F 2p": 33, "Am 6d": 1, "the rest": 2}}, "structure": {"cell": {"a": 8.222, "b": 7.508, "c": 5.691, "beta": 91.95}, "sites": [["Ag", "2a", 0, 0, 0], ["Ag", "4f", 0.25, 0.25, 0.5], ["Am", "2b", 0, 0.5, 0], ["F", "4i", 0.2719, 0, 0.7956], ["F", "4i", 0.3181, 0, 0.2722], ["F", "8j", 0.024, 0.2323, 0.227]], "relaxed_in": "r²SCAN", "starting_structure": "a guess, made by putting other elements into another crystal's structure, with its cell estimated from like compounds, by learned potentials and a fit to DFT's volumes"}, "ground_state": {"method": "r²SCAN", "program": "our DFT code", "energy_above_hull_meV_per_atom": 0, "magnetic_order": "antiferromagnetic", "kind_of_order_is_decided_in_this_method": false}, "notes_on_the_results": {"notes": ["The remaining notes are on the crystal's structure and ground state.", "The crystal's relaxation began in space group Pm-3m with 12 atoms in the primitive cell, and didn't keep that symmetry.", "The magnetic order is undecided, since the states that were compared may fill their orbitals differently."]}, "run_times": {"this_property": ["Our DFT code, r²SCAN single point with density of states (24 atoms, 6×6×6 k-mesh, 9×9×9 k-mesh for the density of states, spin-polarised): 3.9 min on 16 vCPUs (Intel Xeon)."]}}